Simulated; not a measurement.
{"formula": "Ca3Ta2O8", "space_group": "C2/c", "property": "lattice thermal conductivity", "of": {"temperature_K": 600}, "method": {"name": "the phonons' Boltzmann equation with three-phonon, four-phonon and isotope scattering, and wave-like tunnelling between branches, on forces from r²SCAN", "program": "The DFT code, phono3py 4.13 and FourPhonon 1.3, with our own scripts for the force constants", "known_error": "In our tests near 300 K, some in PBEsol, crystals that were too anharmonic for this method or had imaginary modes came out at 0.3 to 4 times the measured value."}, "notes": ["The crystal is taken as perfectly ordered, and any mixing of its elements on one kind of site, as in a solid solution, would usually lower the conductivity, and greatly if their masses differ widely.", "An element's sites are numbered in the order in which the structure lists them.", "Wavevectors q are in the reciprocal axes of the conventional cell.", "The values leave out spin–orbit coupling.", "The remaining notes are on the crystal's structure and ground state.", "In a wide-gap oxide of Ti, V, Nb, Ta, Mo or W, the gap in r²SCAN is typically 0 to 15% below the measured edge of absorption, by our tests."], "caution": "Some of these results are doubtful; see the notes after them.", "structure": {"cell": {"a": 9.974, "b": 8.774, "c": 9.088, "beta": 113.41}, "sites": [["Ca", "4e", 0, 0.2223, 0.25], ["Ca", "8f", 0.1695, 0.0663, 0.0018], ["Ta", "8f", 0.0764, 0.3576, 0.6214], ["O", "8f", 0.023, 0.4199, 0.1122], ["O", "8f", 0.0602, 0.1583, 0.5293], ["O", "8f", 0.1228, 0.3117, 0.8566], ["O", "8f", 0.2227, 0.0955, 0.3169]], "relaxed_in": "r²SCAN", "starting_structure": "a calculated one from the Alexandria database"}, "values": {"conductivity_W_per_m_K": null}, "ground_state": {"method": "r²SCAN", "program": "dft", "energy_above_hull_meV_per_atom": 58, "magnetic_order": "none"}, "notes_on_the_results": {"notes": ["The conductivity isn't settled, since at 600 K the calculated widths of its phonons are on average 11.4% of their frequencies, and we trust this perturbation theory only up to 8%. The fitted force constants give no imaginary phonon.", "The solution itself came to 1.35 W/(m K), as a mean over directions. That and the figures below may be far off, and count as no values. In our tests, crystals that were too anharmonic mostly came out at 0.4 to 0.9 times their measured conductivities, but CuI at 4 times. The force constants were fitted to the forces in 70 randomly displaced supercells, with Born charges found by perturbation theory with r²SCAN.", "By direction, the solution came to 1.47 W/(m K) along a, 1.27 along b and 1.38 along c, and its principal values are 1.27, 1.30 and 1.49. The lowest lies along b.", "The heat capacity is 2.74 MJ/(m³ K). In displacements as large as classical thermal motion's, the cubic forces are 22% of the harmonic ones. The strongest bonds set that figure, which says little of a loosely held atom. Over all the modes, most of which carry little heat, the phonons' widths are on average 11.4% of their frequencies. Four-phonon collisions make 27% of the scattering of those that carry the heat.", "Half of the heat is carried by phonons below 52 cm⁻¹, and nine tenths below 480, in a spectrum that reaches 794. Half is carried by free paths of over 3.3 nm, in modes that hold 0.62% of the heat capacity. Half is carried by phonons that are faster than 2.7 km/s, and half by those that live longer than 1.3 ps. These medians follow whichever modes still carry the heat, so more scattering can raise them.", "By frequency, in steps of 100 cm⁻¹ from zero, the shares of the heat are 66, 8, 8, 4, 4, 3 and 4%, with 2% above 700. By branch, counted from the lowest at each wavevector, the first 6 carry 16, 26, 18, 3, 1 and 1%, and the other 72 together 35%.", "These are the 8 modes with the largest shares of the heat on this mesh of 250 wavevectors, each with its number of equivalent wavevectors, its frequency, speed and lifetime, and their joint share: branch 3 at q = (0, 1/5, 0), ×2, 44 cm⁻¹, 5.5 km/s, 4.5 ps, 4.2%; branch 2 at q = (0, 0, 1/5), ×2, 27 cm⁻¹, 3.5 km/s, 11 ps, 4.1%; branch 3 at q = (1/5, 0, −1/5), ×2, 50 cm⁻¹, 5.7 km/s, 4.2 ps, 4.1%; branch 2 at q = (0, 1/5, 0), ×2, 24 cm⁻¹, 3.0 km/s, 13 ps, 3.8%; branch 2 at q = (1/5, 0, 0), ×2, 21 cm⁻¹, 4.1 km/s, 5.9 ps, 2.8%; branch 2 at q = (1/5, 1/5, −1/5), ×4, 39 cm⁻¹, 3.2 km/s, 4.8 ps, 2.6%; branch 2 at q = (1/5, 1/5, 0), ×4, 31 cm⁻¹, 3.2 km/s, 4.8 ps, 2.6%; branch 3 at q = (1/5, 1/5, −1/5), ×4, 61 cm⁻¹, 4.5 km/s, 1.9 ps, 2.0%. The modes nearest Γ also stand for the longer waves that the mesh misses, so their shares, and those of the lowest frequencies, depend on the mesh. The four-phonon rates are sampled at random, so the lifetime and share of a mode that is scattered mostly that way can be far off.", "It would be 21% higher without four-phonon scattering, the same with one isotope of each element, and the same by relaxation times, which treat every collision as resisting the flow. Tunnelling between modes gives 60% of it, or 0.81 W/(m K), which is left out of the shares of the heat above. Our own correction for the longest sound waves, which phono3py's mesh samples poorly, gives 7% of the conductivity. In grains of 100 nm, whose walls scatter every phonon, it is 1.30 W/(m K), or 96% as much. Of the heat in those grains, tunnelling aside, half is carried below 58 cm⁻¹ and nine tenths below 495, and the lowest three branches carry 55%. With the bulk crystal's tunnelling, the conductivity within such a grain is 1.43 W/(m K) along a, 1.20 along b and 1.31 along c. Tunnelling isn't calculated again for the mean values without four-phonon scattering, with one isotope of each element and in grains, but is held at 0.81 W/(m K).", "By the fitted force constants, the lowest optical mode at Γ is 72 cm⁻¹, with 50% of its kinetic energy on O (35% on O1), 28% on Ca (19% on Ca2) and 22% on Ta; and the lowest mode of the waves that double the cell, at the zone-boundary point q = (1, 0, 0), is 37 cm⁻¹, with 49% of its kinetic energy on O (20% on O4 and 18% on O1), 27% on Ta and 24% on Ca (22% on Ca2). Under 40 cm⁻¹ the fit can be off by tens of cm⁻¹, and can hide a weak instability.", "At 600 K its phonons are strongly damped. Heat then also shifts their frequencies, which is left out, and can change the value by a third or more.", "A separate calculation of its harmonic spectrum, by frozen waves, found no imaginary mode at its own wavevectors.", "The remaining notes are on the crystal's structure and ground state.", "Another structure of this formula, one from the Materials Project in space group I4_1/a, lies 33 meV per atom below the crystal."]}, "run_times": {"this_property": ["Drawing of randomly displaced supercells: 3 s on 4 vCPUs (Intel Xeon).", "r²SCAN single point, 74 runs: from 9 s (130 atoms, 1 k-point) to 53 s (130 atoms, 6 k-points) on 16 vCPUs (AMD EPYC), summing to 26 min.", "r²SCAN DFPT permittivity and Born charges with their ground state (26 atoms, 32 k-points, further k-points of its own for the field's response): 20 s on 16 vCPUs (AMD EPYC).", "phono3py and FourPhonon, phonon Boltzmann transport with three-phonon scattering and randomly sampled four-phonon processes, after a fit of force constants to given forces (26 atoms, 250 three-phonon q-points): 7.4 min on 16 vCPUs (Intel Xeon).", "Together these used 8.9 vCPU-hours."]}}